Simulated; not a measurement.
{"formula": "NaSc(SeO3)2", "space_group": "Pnma", "property": "the gap in a hybrid made for molecules, with unscreened exchange at long range", "method": {"name": "a long-range corrected hybrid, starting from the crystal as relaxed in r²SCAN", "program": "dft", "settings": {"hybrid": "CAM-B3LYP"}, "run_in": "CAM-B3LYP", "as_run": ["The DFT code calculated the crystal as relaxed in r²SCAN, with no atom moved, in CAM-B3LYP, which has 19% exact exchange at short range and 65% at long range, with parameters fitted to molecules."], "in_general": "CAM-B3LYP (Yanai et al., 2004) and LC-ωPBE (Vydrov and Scuseria, 2006) lack a crystal's screening. Spin–orbit coupling and zero-point motion are left out. Allowing for those, in our tests CAM-B3LYP's gaps were 1 to 3 eV too wide in semiconductors and main-group oxides, and LC-ωPBE's 4 to 5, reaching 5 and 7 with partly filled d shells. CAM-B3LYP was within about 1 eV in alkali halides and alkaline-earth fluorides. The DFT code gives the levels and the moments. Our own scripts find the band edges, taking levels between the k-mesh's points from a like hybrid of shorter range."}, "notes": ["The DFT code calculated the crystal as relaxed in r²SCAN, with no atom moved, in CAM-B3LYP, which has 19% exact exchange at short range and 65% at long range, with parameters fitted to molecules."], "structure": {"cell": {"a": 12.793, "b": 5.497, "c": 8.149}, "sites": [["Na", "4c", 0.1073, 0.25, 0.0129], ["Sc", "4c", 0.4008, 0.25, 0.2008], ["Se", "4c", 0.2081, 0.25, 0.4952], ["Se", "4c", 0.4293, 0.25, 0.7826], ["O", "4c", 0.336, 0.25, 0.4383], ["O", "4c", 0.476, 0.25, 0.9766], ["O", "8d", 0.0037, 0.5131, 0.1974], ["O", "8d", 0.2102, 0.0079, 0.625]], "relaxed_in": "r²SCAN", "starting_structure": "a measured one from the Crystallography Open Database"}, "values": {"band_gap_by_CAM-B3LYP_in_eV": 8.52}, "notes_on_the_results": {"notes": ["Band gap (CAM-B3LYP): 8.52 eV, indirect, from Γ to a point near k = (0, 0, 0.33). At their nearest, the two edges' k-points lie 0.26 Å⁻¹ apart. The least direct gap is 8.59 eV, at Γ. r²SCAN's own gap is 4.32 eV, from Γ to the zone-boundary point k = (0, 0, 0.5), and its least direct gap is 4.37 eV. Here k is in the reciprocal axes of the conventional cell."]}, "run_times": {"this_calculation": ["CAM-B3LYP single point (40 atoms, 18 k-points): 2.4 min on 32 vCPUs (AMD EPYC).", "The DFT code, double-range-separated hybrid single point with band energies (40 atoms, 18 k-points, bands at 6 k-points): 2.5 min on 32 vCPUs (AMD EPYC).", "Together these used 2.6 vCPU-hours."]}}